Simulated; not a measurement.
{"formula": "BiZnF6", "space_group": "R-3", "property": "optical response and colour of a metal", "method": {"name": "r²SCAN", "program": "dft", "known_error": "In our tests on 21 metals, its reflectance near 633 nm missed the measured one by 4 percentage points in the median, but by 19 to 28 in copper, TiN and AuAl₂, and in an earlier test by 38 in VN."}, "notes": ["The spectrum is that of independent particles, without local fields or spin–orbit coupling. The free electrons' damping isn't calculated, but taken as 0.1 eV. The transitions between bands are smeared by 0.1 eV, and their lifetimes, which would smooth peaks and dips, are left out.", "A reflectance is a flat surface's at normal incidence, and the colour is that of its mirror reflection in daylight. They and ε are means over polarisations. The film is free-standing and has that mean ε, and the sunlight is AM1.5G. The sphere is far smaller than the wavelength, and a value for a range is a mean over photon energy. The dip is the lowest clear local minimum from 390 to 750 nm, and its place is only rough.", "The lowest plasmon is taken as the first energy at which ε₁ rises through zero with an ε₂ under 2, or under 5 if that zero is sharp. The strongest peak of energy loss can lie far higher."], "caution": "The crystal's structure or ground state is in some doubt; see the notes after the results.", "values": {"unscreened_plasma_energy_of_free_electrons_eV": 2.09, "least_unscreened_plasma_energy_over_polarisations_eV": 1.95, "polarisation_of_plasmon_and_onset": "along c", "lowest_plasmon_eV": 1.26, "interband_onset_eV": 1.9, "width_of_clear_window_above_plasmon_eV": 0.64, "reflectance_percent": {"450 nm": 3, "550 nm": 28, "633 nm": 15, "650 nm": 13}, "permittivity_at_633_nm": {"ε1": 4.6, "ε2": 1.4}, "dip_in_reflectance": {"wavelength_nm": 480, "reflectance_percent": 1}, "interband_ε2": {"0.5 eV": 0.0, "0.75 eV": 0.0, "1 eV": 0.0, "1.25 eV": 0.0, "1.5 eV": 0.0, "2 eV": 2.0, "3 eV": 1.1, "5 eV": 0.2}, "colour_CIELAB": {"L*": 54, "a*": -25, "b*": 53, "C*": 59}, "sunlight_absorbed_by_an_opaque_piece_percent": 77, "daylight_through_a_10_nm_film_percent": 73, "width_of_hyperbolic_range_eV": 0.1, "absorption_of_a_small_sphere_in_water_um2_per_um3": {"400 to 700 nm": 12, "700 to 1350 nm": 4.4}, "mean_interband_ε2_from_800_to_2500_nm": 0.0}, "structure": {"cell": {"a": 5.444, "c": 14.412}, "sites": [["Bi", "3a", 0, 0, 0], ["Zn", "3b", 0, 0, 0.5], ["F", "18f", 0.0145, 0.3961, 0.2469]], "relaxed_in": "r²SCAN", "starting_structure": "a calculated one from the Materials Project"}, "ground_state": {"method": "r²SCAN", "program": "dft", "energy_above_hull_meV_per_atom": 53, "magnetic_order": "none"}, "notes_on_the_results": {"notes": ["The free electrons' plasma energy is 2.09 eV (2.0 across c and 2.4 along c). The plasmon is given for light polarised along c, where the crystal conducts best. With the transitions between bands, the lowest plasmon lies at 1.26 eV, where that polarisation's ε₁ rises through zero and ε₂, with the free electrons' part, is 0.27. By axis, the lowest plasmons are: 1.06 eV across c and 1.26 eV along c.", "Up to 8 eV, the mean ε₂ of the transitions between bands has 5 peaks, of which the lowest in energy and the most prominent are 4.9 at 2.2 eV, 1.2 at 3.2 eV, 1.3 at 3.8 eV and 2.2 at 5.9 eV. For light polarised along c, the ε₂ of the transitions between bands first reaches 1 at 1.90 eV. It stays under 1 from the plasmon up to 1.90 eV, which is a clear window of 0.64 eV.", "Between 0.5 and 5 eV, a small sphere of it in water absorbs with its most prominent peak at 0.75 eV, where its cross-section for each volume is 63 μm² per μm³ and ε is −3.4 + 0.89i for the polarisation that absorbs most. The sphere's plasmon needs ε₁ near −3.5 and a small ε₂.", "From 1.11 eV to 1.21 eV the crystal is hyperbolic: ε₁ is negative for one polarisation and positive for another, and in both larger in size than ε₂. The loss matters least at 1.15 eV, where ε is 0.55 + 0.25i across c and −0.78 + 0.36i along c. Its lower end is set by the positive ε₁, and just beyond it ε is 0.25 + 0.28i across c. Its upper end is set by the negative ε₁, and just beyond it ε is −0.27 + 0.30i along c.", "The remaining notes are on the crystal's structure and ground state.", "By the formula's charges, its Bi has a partly filled s shell, so in the real crystal those ions may split into two valences and open a gap. In our tests BaBiO₃, SrBiO₃ and BiO₂ were metals with one Bi site, but had gaps in lower forms with two."]}, "run_times": {"this_property": ["r²SCAN single point with independent-particle optics (8 atoms, 8×8×8 k-mesh, 73 bands, k·p interpolation between the k-points): 33 s on 4 vCPUs (AMD EPYC)."]}}